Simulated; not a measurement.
{"material": "amorphous SiO₂/largely crystalline HfO₂ with an oxide layer of 50% Sr and 50% Zr", "family": "dipole layers between amorphous silica and largely crystalline hafnia", "design": {"dopant": "Zr", "codopant": "Sr", "share": 50}, "added_cations_1e14_per_cm2": {"Sr": 3.63, "Zr": 3.63}, "method": "Learned potentials made this structure. NEP89 quenched the two films, and PET-MAD relaxed them, and then, with every mass set to 25 u, melted the middle of the stack at 5000 K, held it at 3200 K for 4.5 ps, cooled it to 1400 K in 9 ps and then to 100 K, and relaxed it. r²SCAN at 500 eV (PAW, Γ point, dipole correction) then relaxed it for up to 12 steps, towards 0.12 eV/Å. Atoms tagged 0 stayed where the potentials put them, and those tagged 2 moved as one body. The undoped stacks' and crystalline oxides' values were calculated beforehand in the DFT code, with the same PAW files. A threshold shift is the vacuum step of a blank, which is the same stack with a layer of HfO₂, less this stack's.", "check_against_measurements": "This method missed its check: for six elements, differences between mean shifts were 0.32 V off, where 0.25 was allowed and predicting no change gives 0.44. That supports a large change's direction, and not its size. The other quantities are unchecked. Measured with Sr alone, in other stacks: the most negative of five caps of unknown dose (Kirsch et al., Applied Physics Letters, 2008), whose shifts were 0.25 to 0.6 V in size (Sivasubramani et al., VLSI Symposium 2007). No measured shift was compared for Zr.", "limits": "There is no silicon channel, gate metal or fixed charge, and the layer was put at the interface by hand. The potentials have no explicit long-range electrostatics. PET-MAD's energies favour large dipoles more than r²SCAN's do, so it probably exaggerates differences between layers. The slab's free faces can set its gap. The melt's height is fixed by an assumed volume for each oxide, which the added thickness mostly repeats.", "note": "This is one small glass. Its step scatters from glass to glass by 0.6 to 1.2 V, depending on the layer, so only the mean of many is a prediction. A state's shares are as the DFT code divides it among the atoms, and another division would give other shares.", "zero_of_the_shifts": "The blank only adds HfO₂ to HfO₂, which should shift nothing, yet its vacuum step lies 0.26 ± 0.05 V from that of the stack with no layer, for an unknown cause. So the zero of these shifts is unsure by about that much, and those from the blank were mostly more negative than the measured ones.", "threshold_shift_of_all_cells_V": {"mean": -0.602, "standard_error": 0.078, "cells": 128, "mean_from_the_stack_with_no_layer": -0.338}, "r2SCAN": {"vacuum_step_hafnia_less_silica_eV": -1.035, "slab_gap_eV": 3.831, "highest_filled_state_shares": {"O": 0.94, "Si": 0.03, "Hf": 0.01, "Sr": 0.02, "Zr": 0.0}, "lowest_empty_state_shares": {"O": 0.4, "Si": 0.0, "Hf": 0.58, "Sr": 0.0, "Zr": 0.02}, "threshold_shift_V": -0.558, "largest_force_left_eV_per_angstrom": 0.35, "dopants": {"Sr": {"effective_coordination_number": 5.52, "oxygen_bond_angstrom": 2.539, "share_of_its_oxygens_on_Si": 0.48, "share_of_its_oxygens_on_Hf": 0.74}, "Zr": {"effective_coordination_number": 4.45, "oxygen_bond_angstrom": 2.047, "share_of_its_oxygens_on_Si": 0.33, "share_of_its_oxygens_on_Hf": 0.67}}, "Si_O_Si_bridges": 40, "oxygens_on_one_Si": 16, "O_O_bonds": 0}, "structure_from_the_learned_potentials": {"cell_angstrom": [10.5, 10.5, 29.0], "elements": "O O O Si O O Si O O Si Si Si O O Si Si O Si O Si O Si Si Si O O Si O Si O O O Si Si O O Si O O Si O O Si O O O O O O O O O O Si O Si Si O O Si O O O O O O O O Si O O O O O O O Hf Hf Hf Hf Hf Hf O Hf O Hf O O O O Hf O Hf O O O Hf O O Hf O O O O O O Hf Hf O O O O Hf Hf O O O O O O O O O O Hf O O O O O Hf Hf Hf Hf O Hf O Hf O O O O O Hf O Sr Zr O Sr O O Sr Zr O O Sr O Zr O O O O Zr O", "tags": "10010000100000111011110111110010001010000100001011110011000110000111010121122221211111121222112222112211111121212121211121222121221122221212122111111111111111111111", "positions_angstrom": [[8.236, 8.773, 18.367], [1.394, 6.51, 7.533], [8.62, 4.161, 5.276], [9.855, 7.894, 11.203], [8.257, 10.079, 8.815], [5.277, 7.773, 5.748], [3.845, 8.242, 6.315], [9.301, 0.424, 6.714], [5.095, 8.363, 10.242], [4.896, 7.31, 9.026], [1.675, 0.043, 8.901], [8.517, 4.153, 8.404], [9.757, 8.275, 7.447], [2.667, 0.768, 7.864], [8.329, 0.009, 10.366], [7.778, 2.837, 10.689], [5.235, 1.86, 12.592], [6.628, 7.547, 6.601], [4.342, 5.99, 9.825], [2.434, 0.314, 11.993], [4.114, 2.077, 10.067], [6.646, 2.051, 13.426], [4.367, 3.67, 6.318], [2.159, 5.831, 13.493], [9.311, 9.441, 11.035], [6.74, 8.308, 12.975], [7.29, 6.801, 12.614], [1.672, 7.121, 14.463], [2.022, 5.938, 6.15], [6.277, 7.185, 8.168], [6.811, 0.019, 10.902], [3.202, 4.806, 6.184], [3.911, 0.792, 6.854], [8.727, 9.536, 7.365], [6.508, 2.56, 9.704], [3.847, 7.892, 7.919], [5.46, 7.742, 16.462], [3.892, 2.138, 5.896], [4.679, 3.568, 7.908], [0.535, 7.675, 8.254], [0.061, 2.708, 6.444], [7.495, 2.991, 12.312], [7.195, 4.681, 5.946], [7.486, 8.92, 6.534], [1.434, 8.998, 8.497], [0.747, 5.16, 5.434], [0.91, 5.02, 12.949], [3.81, 9.864, 6.073], [10.483, 7.304, 9.777], [8.81, 1.543, 10.75], [7.602, 5.925, 13.898], [2.692, 1.969, 12.154], [7.202, 4.192, 7.484], [10.064, 4.243, 6.095], [5.931, 6.087, 11.946], [4.444, 5.705, 11.434], [5.148, 2.332, 8.836], [7.341, 6.294, 5.885], [0.371, 0.977, 8.7], [4.124, 2.537, 11.623], [2.096, 0.06, 10.438], [2.702, 7.331, 5.561], [9.688, 4.899, 7.547], [8.979, 2.593, 8.52], [5.714, 4.137, 5.468], [0.365, 8.041, 12.436], [4.265, 4.121, 11.717], [8.312, 4.288, 10.044], [9.943, 1.676, 7.569], [3.298, 6.364, 12.389], [5.21, 1.019, 7.85], [3.731, 9.979, 12.416], [9.953, 0.859, 23.724], [6.854, 1.826, 19.103], [8.009, 3.406, 17.305], [1.203, 3.252, 21.708], [2.956, 4.669, 22.19], [1.203, 2.006, 23.296], [8.209, 7.251, 23.299], [4.848, 2.324, 19.673], [6.455, 4.67, 22.189], [1.135, 9.1, 19.485], [2.966, 9.511, 20.18], [8.497, 7.42, 19.709], [3.023, 5.19, 19.947], [1.322, 5.716, 18.882], [6.194, 4.257, 19.995], [8.215, 8.5, 21.717], [4.352, 7.336, 15.326], [1.205, 5.78, 21.909], [9.956, 9.915, 22.202], [1.207, 8.501, 21.716], [8.17, 0.176, 19.075], [9.812, 9.834, 20.135], [9.959, 8.547, 23.679], [2.955, 8.549, 23.672], [8.204, 2.004, 23.294], [2.953, 3.302, 23.664], [4.993, 3.305, 17.89], [8.205, 3.708, 19.262], [9.954, 3.3, 23.67], [4.704, 0.531, 21.906], [3.302, 5.537, 17.398], [8.14, 5.702, 18.947], [2.07, 9.326, 15.868], [2.036, 7.706, 18.35], [4.908, 5.468, 18.739], [2.049, 4.005, 16.26], [4.706, 5.784, 21.901], [7.913, 0.569, 16.95], [6.452, 3.3, 23.66], [5.513, 7.161, 19.541], [2.953, 9.917, 22.198], [0.626, 9.102, 14.212], [2.96, 6.106, 23.718], [2.915, 2.211, 19.97], [8.207, 0.527, 21.91], [10.462, 7.181, 19.62], [5.876, 6.27, 17.064], [10.18, 4.343, 20.035], [2.954, 0.861, 23.72], [4.491, 0.521, 18.691], [1.202, 0.529, 21.911], [4.702, 3.257, 21.706], [6.454, 9.918, 22.198], [6.531, 9.866, 20.114], [6.456, 6.107, 23.717], [0.968, 5.917, 16.81], [8.21, 3.252, 21.708], [8.207, 5.78, 21.906], [6.451, 2.116, 16.872], [4.802, 9.018, 19.506], [4.703, 2.007, 23.29], [4.708, 7.253, 23.296], [9.955, 6.105, 23.722], [9.956, 4.667, 22.194], [1.25, 3.667, 18.174], [1.206, 7.252, 23.3], [0.379, 3.576, 15.332], [6.457, 8.549, 23.67], [9.487, 1.86, 19.206], [4.706, 8.506, 21.714], [6.452, 0.86, 23.718], [2.568, 7.333, 16.367], [6.674, 8.604, 15.916], [10.237, 1.712, 16.734], [3.326, 0.361, 16.932], [8.537, 6.97, 11.571], [9.738, 5.814, 14.975], [1.196, 0.147, 12.979], [5.021, 0.865, 16.121], [0.39, 2.623, 13.127], [8.087, 9.8, 15.153], [1.299, 0.355, 18.459], [9.936, 0.217, 14.9], [5.492, 5.148, 14.811], [2.971, 4.88, 14.608], [0.989, 2.429, 19.72], [9.398, 8.278, 14.854], [6.512, 2.855, 14.839], [2.449, 2.026, 16.34], [7.224, 0.571, 13.743], [5.546, 9.405, 11.836], [4.436, 8.612, 17.468]]}, "structure_after_r2SCAN": {"cell_angstrom": [10.5, 10.5, 29.0], "elements": "O O O Si O O Si O O Si Si Si O O Si Si O Si O Si O Si Si Si O O Si O Si O O O Si Si O O Si O O Si O O Si O O O O O O O O O O Si O Si Si O O Si O O O O O O O O Si O O O O O O O Hf Hf Hf Hf Hf Hf O Hf O Hf O O O O Hf O Hf O O O Hf O O Hf O O O O O O Hf Hf O O O O Hf Hf O O O O O O O O O O Hf O O O O O Hf Hf Hf Hf O Hf O Hf O O O O O Hf O Sr Zr O Sr O O Sr Zr O O Sr O Zr O O O O Zr O", "tags": "10010000100000111011110111110010001010000100001011110011000110000111010121122221211111121222112222112211111121212121211121222121221122221212122111111111111111111111", "positions_angstrom": [[8.325, 8.51, 17.873], [1.394, 6.51, 7.533], [8.62, 4.161, 5.276], [9.723, 7.75, 11.105], [8.257, 10.079, 8.815], [5.277, 7.773, 5.748], [3.845, 8.242, 6.315], [9.301, 0.424, 6.714], [5.088, 8.326, 10.274], [4.896, 7.31, 9.026], [1.675, 0.043, 8.901], [8.517, 4.153, 8.404], [9.757, 8.275, 7.447], [2.667, 0.768, 7.864], [8.249, -0.059, 10.364], [7.781, 2.773, 10.621], [5.128, 1.86, 12.438], [6.628, 7.547, 6.601], [4.347, 5.942, 9.716], [2.419, 0.272, 11.998], [4.03, 2.139, 9.988], [6.549, 1.874, 13.216], [4.367, 3.67, 6.318], [1.903, 5.673, 13.105], [9.119, 9.295, 11.055], [6.902, 8.242, 13.003], [7.233, 6.666, 12.583], [1.478, 6.863, 14.196], [2.022, 5.938, 6.15], [6.277, 7.185, 8.168], [6.692, 0.008, 10.763], [3.202, 4.806, 6.184], [3.911, 0.792, 6.854], [8.727, 9.536, 7.365], [6.506, 2.521, 9.667], [3.847, 7.892, 7.919], [5.308, 7.386, 16.032], [3.892, 2.138, 5.896], [4.679, 3.568, 7.908], [0.535, 7.675, 8.254], [0.061, 2.708, 6.444], [7.464, 2.865, 12.227], [7.195, 4.681, 5.946], [7.486, 8.92, 6.534], [1.434, 8.998, 8.497], [0.747, 5.16, 5.434], [0.808, 4.876, 12.297], [3.81, 9.864, 6.073], [10.379, 7.23, 9.688], [8.804, 1.459, 10.721], [7.401, 5.693, 13.813], [2.604, 1.948, 12.098], [7.202, 4.192, 7.484], [10.064, 4.243, 6.095], [5.781, 6.181, 11.916], [4.341, 5.725, 11.328], [5.148, 2.332, 8.836], [7.341, 6.294, 5.885], [0.371, 0.977, 8.7], [4.002, 2.563, 11.539], [2.093, 0.038, 10.433], [2.702, 7.331, 5.561], [9.688, 4.899, 7.547], [8.979, 2.593, 8.52], [5.714, 4.137, 5.468], [0.325, 7.914, 12.231], [4.248, 4.136, 11.689], [8.305, 4.25, 10.042], [9.943, 1.676, 7.569], [3.11, 6.35, 12.146], [5.21, 1.019, 7.85], [3.77, 9.99, 12.375], [9.895, 0.632, 23.156], [6.796, 1.577, 18.715], [7.908, 3.089, 16.821], [1.146, 3.025, 21.14], [2.898, 4.442, 21.621], [1.146, 1.78, 22.727], [8.152, 7.024, 22.731], [4.797, 2.01, 19.227], [6.398, 4.443, 21.62], [1.033, 8.758, 19.006], [2.906, 9.23, 19.606], [8.205, 7.072, 19.129], [2.98, 4.938, 19.424], [1.084, 5.397, 18.588], [6.219, 4.105, 19.467], [8.157, 8.274, 21.148], [4.235, 7.062, 14.856], [1.148, 5.553, 21.34], [9.899, 9.688, 21.634], [1.149, 8.274, 21.147], [8.127, -0.079, 18.592], [9.824, 9.722, 19.604], [9.902, 8.321, 23.11], [2.897, 8.323, 23.104], [8.147, 1.777, 22.726], [2.895, 3.075, 23.096], [4.879, 3.049, 17.508], [8.157, 3.431, 18.76], [9.896, 3.073, 23.101], [4.646, 0.304, 21.337], [3.3, 5.204, 16.785], [8.23, 5.428, 18.093], [1.952, 9.051, 15.582], [1.899, 7.308, 17.981], [4.822, 5.177, 18.241], [1.808, 3.776, 15.836], [4.649, 5.557, 21.332], [7.729, 0.269, 16.541], [6.395, 3.074, 23.091], [5.755, 6.899, 19.007], [2.895, 9.691, 21.63], [0.477, 8.838, 14.008], [2.902, 5.88, 23.149], [2.892, 1.749, 19.554], [8.149, 0.301, 21.341], [10.242, 6.952, 19.245], [5.807, 5.912, 16.553], [10.019, 4.192, 19.54], [2.897, 0.634, 23.152], [4.535, 0.223, 18.131], [1.145, 0.302, 21.342], [4.644, 3.03, 21.137], [6.397, 9.692, 21.629], [6.49, 9.579, 19.563], [6.399, 5.88, 23.148], [0.8, 5.571, 16.558], [8.153, 3.025, 21.139], [8.15, 5.554, 21.337], [6.278, 1.743, 16.494], [4.767, 8.721, 18.985], [4.646, 1.78, 22.721], [4.65, 7.027, 22.727], [9.898, 5.878, 23.153], [9.899, 4.44, 21.625], [1.217, 3.339, 17.828], [1.149, 7.025, 22.732], [0.085, 3.423, 14.967], [6.4, 8.322, 23.101], [9.401, 1.634, 18.668], [4.648, 8.279, 21.145], [6.395, 0.634, 23.15], [2.459, 6.99, 16.001], [6.497, 8.375, 15.758], [10.016, 1.455, 16.197], [3.131, 0.145, 16.448], [8.44, 6.796, 11.489], [8.907, 5.416, 15.67], [1.202, 0.007, 12.971], [4.808, 0.656, 15.587], [0.174, 2.669, 12.671], [7.909, 9.357, 14.741], [1.254, 0.12, 17.991], [9.646, -0.12, 14.484], [5.156, 4.784, 14.377], [2.668, 4.612, 14.165], [0.994, 1.917, 19.185], [9.284, 7.9, 14.727], [6.452, 2.644, 14.627], [2.223, 1.779, 15.853], [6.945, 0.324, 13.421], [5.587, 9.391, 11.887], [4.227, 8.121, 17.083]]}, "run_times": ["melt and quench of 2 cells with the learned potential PET-MAD, 64 runs (164 atoms): 3,184 to 4,962 s each on 4 vCPUs (AMD EPYC, Intel Xeon).", "r²SCAN relaxation, 128 runs (164 atoms): 120 to 1,260 s each on 16 vCPUs (AMD EPYC, Intel Xeon).", "HSE06 single point, 4 runs (164 atoms): 461 to 1,024 s each on 16 vCPUs (AMD EPYC, Intel Xeon)."]}